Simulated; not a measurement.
{"step": "cyclo[CCCHCHCH]* → CHCHCHCC*", "face": "RuAl(100)", "about": "Part of a network of reactions for the thermal atomic layer deposition of RuAl on itself. The slab was cut from the crystal at rev-vdW-DF2's lattice (a = 2.993 Å), and is 8.8 Å thick, with its lowest 57% of atoms held and Al outermost. In rev-vdW-DF2 it had the lowest surface energy of 8 endings of 5 low-index faces that aren't polar, each in its smallest cell, at chemical potentials midway between those of the film's equilibria with its two neighbouring solids. In rev-vdW-DF2's tests of this slab with Cl, CO and an adatom, a finer k-mesh than the energies' moved an energy of adsorption by up to 0.02 eV (0.9%), a wider cell (where the site was the same) by 0.02 eV (0.9%), and more held layers by 0.02 eV (1.2%), where the percentages are of those energies' mean size.", "method": "Plane-wave PAW DFT in our DFT code. rev-vdW-DF2 made the structures and vibrations, from starts that learned potentials proposed, and r²SCAN+rVV10, optB88-vdW and RPBE are single points on those structures. optB88-vdW is close kin to rev-vdW-DF2, so their agreement shows little, and RPBE has no dispersion, so it binds large fragments too weakly. A star marks what is adsorbed. Each fragment is alone in its cell on a clean face, where a film that grows is crowded and rough. Energies are electronic, with no zero-point energy unless they say so. The slab is Al48Ru36, with its lowest 48 atoms held, in a cell of 1.07 nm² by 25 Å, with a dipole correction. Its k-mesh is 2×2 shifted for structures and 3×3 for energies, which are extrapolated from a Gaussian smearing of 0.2 eV. Each energy had a search for lower electronic states. rev-vdW-DF2's also tested for a magnet, and the other methods have spin only where it found one. Wavenumbers are with the slab held still, so by the reduced mass the stretch of a bond to one of its atoms is too low, by up to about half where that atom is much the lighter. Reactants and products are each at their lowest found, and apart, from runs that aren't among those timed here. Atoms count as bonded within 1.22 times the sum of their covalent radii plus 0.1 Å, and hollows of different stacking aren't told apart.", "search": "The learned potential PET-MAD began 18 scans and 40 guesses with the bonds half made, and refined the lowest, which it also tried at 24 other places. Another learned potential climbed from 32 copies of the lowest tops. DFT tried 1 of the lowest paths, and a lower one may exist. Moves between sites and conformers are taken to be faster than the step. One calculator jumped between all these structures, which is the likely cause of any warning on its trajectory's energy.", "known_errors": ["Against 15 barriers of small molecules on Ru, Rh, Ir and NiAl, derived from measurements (three are those of functionals that match molecular beams, one of them RPBE), the mean absolute error was 0.41 eV (46% of the mean size) in rev-vdW-DF2, 0.50 (55%) in r²SCAN+rVV10, 0.35 (39%) in optB88-vdW and 0.16 (18%) in RPBE. On average rev-vdW-DF2 put the 7 from the gas 0.56 eV (77%) too low, the 5 splittings on the surface 0.29 eV (31%) too low and the 3 recombinations 0.28 eV (22%) too high. In rev-vdW-DF2, 29 differences between them of over 0.2 eV (0.87 on average) were 58% off, and 86% had the right sign. So rev-vdW-DF2 missed our pass mark (0.2 eV and 25%, with differences under 50% off and 85% right in sign). RPBE met it. Trends between faces are barely tested. No measured case had a halogen, a precursor or a large ligand, or was on Mo or a silicide.", "A random 162 steps were searched again on PET-MAD alone, about three times as hard and from another seed. In rev-vdW-DF2 its top was over 0.1 eV lower (about 14% of a typical barrier) in 24, and that much higher in 11. Only 10 of the lower ones were converged saddles that lead to the products, and those were at most 0.5 eV lower.", "As a test of the program alone, VASP made r²SCAN+rVV10 single points on the same structures for 1099 steps of smaller fragments without spin. Its barriers differed from our DFT code's by a mean 0.004 eV (0.6% of their mean size), and by at most 0.03."], "outcome": "The top is a saddle that was converged on DFT's forces, with a negative curvature along its mode. DFT relaxations from its two sides gave the structures before and after it. Those could stop at 0.05 eV/Å, so either may be a shelf and no true minimum.", "top_above_the_reactants_eV": {"rev-vdW-DF2": 1.8, "r²SCAN+rVV10": 1.89, "optB88-vdW": 1.77, "RPBE": 1.8, "range": "0.12 eV, 7% of their mean size (0.12 eV without RPBE)"}, "reaction_energy_eV": {"rev-vdW-DF2": 1.35, "r²SCAN+rVV10": 1.55, "optB88-vdW": 1.26, "RPBE": 1.35, "range": "0.29 eV, 21% of their mean size (0.29 eV without RPBE)", "signs": "agree"}, "rates": {"about": "By transition-state theory, at kT/h over the highest in free energy of the top and the two sides, with no tunnelling, diffusion or count of equivalent paths. Where two fragments meet, a constant is per site, and is to be multiplied by both coverages. The adsorbate's atoms vibrate harmonically on a rigid slab, with imaginary modes and those under 50 cm⁻¹ raised to that, which understates the entropy of what is loosely bound.", "°C": [200, 300, 400], "forward": {"rev-vdW-DF2_zero_point_change_to_the_top_eV": -0.09, "rev-vdW-DF2_prefactor_over_the_top_at_300_°C_per_s": "1.5e+13", "log10_rate_constant_per_s": {"rev-vdW-DF2": [-5.1, -1.9, 0.4], "r²SCAN+rVV10": [-6.1, -2.6, -0.2], "optB88-vdW": [-4.8, -1.6, 0.7], "RPBE": [-5.1, -1.8, 0.5], "range": [1.3, 1.0, 0.9], "range_without_RPBE": [1.3, 1.0, 0.9]}}, "backward": {"rev-vdW-DF2_zero_point_change_to_the_top_eV": -0.02, "rev-vdW-DF2_prefactor_over_the_top_at_300_°C_per_s": "1.6e+13", "log10_rate_constant_per_s": {"rev-vdW-DF2": [8.5, 9.4, 10.0], "r²SCAN+rVV10": [9.7, 10.4, 10.8], "optB88-vdW": [8.0, 8.9, 9.6], "RPBE": [8.6, 9.4, 10.0], "range": [1.7, 1.5, 1.2], "range_without_RPBE": [1.7, 1.5, 1.2]}}}, "in_rev-vdW-DF2": {"apart": {"cyclo[CCCHCHCH]*": "C to 2 Al (×2); C to 1 Al (×2)", "CHCHCHCC*": "C to 2 Al and 1 Ru; C to 2 Al (×2); C to 1 Al"}, "along_the_path": {"before": {"eV_against_the_top_on_the_structures_mesh": -1.8, "parting_C1–C7_Å": 1.46, "bonded": "C to 2 Al (×2); C to 1 Al (×2)"}, "top": {"eV_against_the_top_on_the_structures_mesh": 0.0, "parting_C1–C7_Å": 2.35, "bonded": "C to 3 Al and 1 Ru; C to 2 Al; C to 1 Al (×2)"}, "after": {"eV_against_the_top_on_the_structures_mesh": -0.18, "parting_C1–C7_Å": 2.91, "bonded": "C to 3 Al and 1 Ru; C to 2 Al; C to 1 Al (×2)"}}, "at_the_top": {"bonds_to_the_slab_Å": {"C1–Al(s)": [1.95, 2.31, 2.45], "C1–Ru(s)": [2.23], "C2–Al(s)": [2.05, 2.36], "C3–Al(s)": [2.33], "C7–Al(s)": [2.04]}, "own_bonds_Å": {"C1–C2": 1.38, "C2–C3": 1.41, "C3–H4": 1.09, "C3–C5": 1.46, "C5–H6": 1.1, "C5–C7": 1.36, "C7–H8": 1.1}, "bader_charge_e": -2.52, "bader_charges_e": {"C1": -0.97, "C2": -0.65, "C3": -0.3, "H4": 0.02, "C5": -0.04, "H6": 0.02, "C7": -0.62, "H8": 0.01}, "work_function_eV": {"clean": 3.36, "with_it": 3.69}, "d_band_centre_of_the_bonded_atoms_when_clean_eV": -1.24, "largest_move_of_a_slab_atom_Å": 0.21, "wavenumbers_cm-1": "320i 116 168 235 294 302 334 450 501 624 643 731 816 884 968 1054 1084 1239 1299 1395 1481 2967 3011 3066", "structure_Å": "C1 0.00 0.00 0.99; C2 -0.59 -1.10 1.56; C3 0.15 -2.00 2.35; H4 -0.32 -2.84 2.87; C5 1.41 -1.44 2.82; H6 1.86 -1.90 3.71; C7 1.98 -0.37 2.21; H8 2.81 0.14 2.73; Ru(s) 0.08 -0.50 -1.18; Al(s) -0.34 1.68 0.08; Al(s) 2.17 -0.07 0.20; Al(s) -2.06 -1.01 0.13; Al(s) 0.46 -2.66 0.14"}}, "run_times": ["a search for a fragment's poses with the learned potential PET-MAD (92 atoms): 515 s on 16 vCPUs (AMD EPYC).", "a search for a step's saddles with the learned potential PET-MAD (92 atoms): 666 s on 16 vCPUs (AMD EPYC).", "rev-vdW-DF2 search for a saddle and its ends in our DFT code, with the learned potential PET-MAD choosing the steps (92 atoms): 437 s on 16 vCPUs (AMD EPYC).", "rev-vdW-DF2 relaxation of a slab in our DFT code (84 atoms): 28 s on 16 vCPUs (AMD EPYC).", "rev-vdW-DF2 single point on a slab in our DFT code, with a search for lower electronic states, 3 runs (84 to 92 atoms): 19 to 301 s each on 16 vCPUs (AMD EPYC).", "r²SCAN+rVV10 single point on a slab in our DFT code, with a search for lower electronic states, 2 runs (84 to 92 atoms): 89 to 161 s each on 16 vCPUs (AMD EPYC).", "optB88-vdW single point on a slab in our DFT code, with a search for lower electronic states, 2 runs (84 to 92 atoms): 42 to 49 s each on 16 vCPUs (AMD EPYC).", "RPBE single point on a slab in our DFT code, with a search for lower electronic states, 2 runs (84 to 92 atoms): 21 to 49 s each on 16 vCPUs (AMD EPYC).", "searches for saddles and their ends with a learned potential, and not DFT (92 atoms): 22 s on one shared H100.", "rev-vdW-DF2 force constants of an adsorbate by finite differences in our DFT code, 2 runs (92 atoms): 447 to 474 s each on 16 vCPUs (AMD EPYC)."]}